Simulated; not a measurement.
{"property": "capture of carriers at a defect's level", "host": "Hf₀.₅Zr₀.₅O₂ in hafnia's polar orthorhombic form, with Hf and Zr in alternate (001) planes", "formula": "HfZrO4", "space_group": "Pc", "defect": "Al on a site of Hf next to Sc on a site of Hf", "symbol": "Al_Hf–Sc_Hf", "level": "(+1/0)", "method": "Every value is calculated by DFT, and not measured, in our plane-wave PAW DFT code. Each is under its method's name: the screened hybrid HSE06; DD-r²SCAN, which is r²SCAN with a share of 1/ε∞ = 0.205 of unscreened exact exchange; the middle-range hybrid HISS; or plain r²SCAN, whose gap is too narrow. The cell has 144 sites, on r²SCAN's lattice, with one mean-value k-point and smooth cutoffs centred on 510 eV (HSE06 and HISS) and 540 eV (DD-r²SCAN and r²SCAN). Each charge's start came from a search of many sites, shapes and spins in r²SCAN and HSE06, on an earlier build. HSE06 relaxed those starts. To find two states that a downhill path joins, one charge's structure is then given the other charge and relaxed. Each method relaxed both states at those spins, and followed each along the line through the minima, with closed shells kept unpolarised. Lower electronic states were searched for at both minima's structures, and not at the other points. The points take a looser SCF tolerance than the default, which moved a test's energy by under 0.2 meV. Where the carrier leaves its orbital on the defect, the difference of the two curves is extended as a straight line. Levels have Kumagai and Oba's correction (Phys. Rev. B 89, 195205), and count from that method's own band edges. The ions beyond the cell are added, as a second vibration that a point charge displaces, to the relaxation energies, Huang–Rhys factors, light, barriers and cross-sections. Cross-sections follow Alkauskas, Yan and Van de Walle (Phys. Rev. B 90, 075202), on each method's anharmonic curves. All take HSE06's electron–phonon coupling with the bands within 26 meV of the edge, uncorrected for the cell's charge, and a point charge's Sommerfeld factor at HSE06's harmonic mean mass. That analysis is by our own code. There is no spin–orbit coupling, dispersion term, vibrational entropy or narrowing of the gap by vibrations.", "lab_check": {"result": "This kind missed most of the marks that were set before it was compared with measurements. Only its levels passed. The figures are HSE06's, mostly for Si, Ge and GaN, and no gate oxide or silicon nitride was checked.", "levels": "Passed in HSE06 and DD-r²SCAN, and missed in the other two. 55 of 57 were found, and missed by 0.13 eV on average (10% of the gap), and by up to 0.67. DD-r²SCAN's missed by 0.13, HISS's by 0.18 and r²SCAN's by 0.28. Differences within a host missed by 0.14 eV, which is 90% of their mean size, though those over 0.2 eV had the right sign in 93% of pairs. The only three in oxides (Ga₂O₃ and ZnO) were all about 0.4 eV too shallow (34 to 71% of their depth). HSE06's gaps of GaN and AlN are 8% too narrow, and the other hybrids' 5 to 16% too wide. Oxides' gaps may be further off.", "relaxation_energies": "Missed. 20 were too large by 0.17 eV on average (53% of the measured mean), as an offset and not a factor, and the other hybrids' were larger still. In GaN about 0.07 eV of that comes from how the measured ones are defined. Changes within a host were good to 28%, and those over 0.1 eV had the right sign in 96% of pairs. Ten phonon energies were 37% too low, largely as they leave out the ions beyond the cell.", "light": "Missed. All 16 energies were too low, by 0.45 eV on average (17%; DD-r²SCAN's missed by 12% and HISS's by 11%) and by up to 1.3 in ZnO, though changes over 0.2 eV within a host all had the right sign. Ten widths in GaN were within 11% on average, but their order was unreliable.", "cross_sections": "Missed badly. 30 of 44 got a value. The 16 that release under three times their relaxation energy were off by a median factor of 10, and by up to 10⁵. The other 14 were off by a median factor of about 6,000, and by up to 10¹⁰ or more, nearly all too low, as were all 7 at attractive centres.", "barriers": "Missed. The cross-sections' own had a value for only 11, which missed by 0.02 eV on average, or as much as their size. Of the 16 classical barriers on the curves, 8 were under 0.1 eV, and the rest were 0.12 to 2.3 eV. So a high barrier or a small cross-section here doesn't show that the real capture is slow."}, "known_error": "A random sample, of 69 levels of 25 defects, was repeated in HSE06 in a cell about twice as large, at one k-point. In gaps over 2 eV the levels moved by 0.3% of the gap on average, the relaxation energies by 1.5% of their mean and the barriers by 5% of theirs. In narrower gaps those were 1.3%, 7% and 27%, the last mostly in a few cases. Cross-sections typically moved under twofold, but at worst by over 10⁵ (in Ge). By the later, fuller set of those repeats, about one in nine distances between the minima, and one in seven Huang–Rhys factors, moved by 10% or more. Searching 26 crossings in all coordinates changed their barriers by about 20% of their mean, and lowered 5 by over 0.1 eV. In a small cell, VASP's HSE06 repeated 172 sums of the two relaxation energies to 0.3% of their mean in the wider gaps, and to 0.5% in the narrower. In one more it ended in another electronic state, and was 55% higher. A barrier that rests on an extended curve is rough. Searching 61 defects again, with three times the random moves, found a lower state at 7 of their 183 stable charges (4%).", "definitions": "Q is the mass-weighted distance along the straight line from the higher charge's minimum (x = 0) to the lower's (x = 1). A charge's relaxation energy is its energy at the other's structure above its own minimum. Its phonon energy is from the cell's curvature along Q about that minimum, and its Huang–Rhys factor counts the phonons in its relaxation. A barrier on the curves is the least classical energy at which the two states meet, with the carrier at its band's edge. Tunnelling or a crossing off the line can make a real activation energy far lower, and a repulsive centre's field adds to it. Marcus's is (released − λ)²/4λ, for the mean relaxation energy λ, where the two are within twofold. A capture is inverted if it releases more than the final charge's relaxation energy. Light's energies are vertical ones, between the level and that band's edge. They're given where they lie in the gap and both charges keep the carrier on the defect, and don't show that it glows. A width is at half height, for a Gaussian. It takes one vibration along the line for all those in the cell, and so is narrower than they would give wherever soft and stiff ones both take part. A cross-section is for direct capture by many phonons alone, into one final structure, and is the coefficient over √(3kT/m), with the density-of-states mass. It leaves out capture through excited or hydrogen-like states, other vibrations, Auger capture and light, so a real one can be far larger. The carrier is taken to be in its band, though many oxides trap holes by themselves. A host's atom between the sites, with an empty site beside it, has sometimes just swung aside by about 1 Å, with its bonds whole. A small v is a vacancy.", "notes_with_values_in_HSE06_unless_they_name_another_method": ["In this host HSE06 traps a hole with no defect, about 0.35 eV from its band's edge. So a defect binds one only by as much as its level is deeper than that.", "Some of these results are doubtful; see the notes after them."], "band_gap_eV": {"HSE06": 5.62, "DD-r²SCAN": 6.33, "HISS": 6.49, "r²SCAN": 4.47}, "level_above_valence_band_eV": {"HSE06": 0.87, "DD-r²SCAN": 1.3, "HISS": 1.45, "r²SCAN": 0.15}, "distance_between_the_minima_u½Å": {"HSE06": 3.31, "DD-r²SCAN": 3.37, "HISS": 3.48, "r²SCAN": 2.88}, "longest_move_of_an_atom_Å": {"HSE06": 0.28, "DD-r²SCAN": 0.3, "HISS": 0.32, "r²SCAN": 0.24}, "part_of_each_relaxation_energy_from_ions_beyond_the_cell_eV": 0.29, "states": [{"charge": 1, "net_spin_μB": 1, "structure_in_HSE06": "One Al lies 0.35 Å from a 7-fold site of Hf, with 5 O at 1.82 to 1.94 Å. One Sc lies 0.30 Å from a 7-fold site of Hf, with 7 O at 2.00 to 2.31 Å. Those two atoms are 4.05 Å apart. Of the host's other atoms, these have drawn together: O–O from 2.72 to 1.45 Å.", "relaxation_is_a_rough_one_from_an_extended_curve_in": "HSE06, DD-r²SCAN and r²SCAN", "relaxation_energy_eV": {"HSE06": 1.33, "DD-r²SCAN": 1.48, "HISS": 1.64, "r²SCAN": 0.9}, "phonon_energy_meV": {"HSE06": 30, "DD-r²SCAN": 31, "HISS": 32, "r²SCAN": 29}, "Huang_Rhys_factor": {"HSE06": 38.0, "DD-r²SCAN": 41.0, "HISS": 45.0, "r²SCAN": 25.0}}, {"charge": 0, "net_spin_μB": 0, "structure_in_HSE06": "One Al lies on a 7-fold site of Hf, with 5 O at 1.84 to 2.25 Å. One O lies between the sites, with 1 O at 1.45 Å, 1 Sc at 2.02 Å and 1 Zr at 2.18 Å. One Sc lies 0.31 Å from a 7-fold site of Hf, with 7 O at 1.99 to 2.32 Å. A 3-fold site of O is empty, 2.28 Å from the Al, 1.00 Å from the O and 2.30 Å from the Sc.", "relaxation_energy_eV": {"HSE06": 1.49, "DD-r²SCAN": 1.55, "HISS": 1.64, "r²SCAN": 1.28}, "phonon_energy_meV": {"HSE06": 33, "DD-r²SCAN": 33, "HISS": 33, "r²SCAN": 34}, "Huang_Rhys_factor": {"HSE06": 40.0, "DD-r²SCAN": 42.0, "HISS": 44.0, "r²SCAN": 33.0}}], "electron_capture": {"reaction": "Al_Hf–Sc_Hf(+1) + e⁻ → Al_Hf–Sc_Hf(0)", "centre": "attractive", "energy_released_eV": {"HSE06": 4.75, "DD-r²SCAN": 5.03, "HISS": 5.05, "r²SCAN": 4.32}, "barrier_on_the_curves_eV": {"HSE06": "over 2.5", "DD-r²SCAN": "over 2.5", "HISS": "over 2.5"}, "Marcus's_barrier_eV": {"HSE06": 1.97, "DD-r²SCAN": 2.04, "HISS": 1.77, "r²SCAN": 2.39}, "emitted_light_eV": {"HSE06": 3.26, "DD-r²SCAN": 3.48, "HISS": 3.41, "r²SCAN": 3.04}, "its_width_at_0_K_eV": {"HSE06": 0.56, "DD-r²SCAN": 0.57, "HISS": 0.57, "r²SCAN": 0.56}, "doubts_on_the_cross_section": "In HSE06 the capture releases over three times its relaxation energy, where one vibration gives far too little, and other routes usually take over. An attractive centre often captures much faster through its hydrogen-like states.", "direct_multiphonon_cross_section_at_300_K_cm²": {"HSE06": "under 1e-24", "DD-r²SCAN": "under 1e-24", "HISS": "under 1e-24", "r²SCAN": "under 1e-24"}, "in_HSE06": {"coupling_eV_per_u½Å": 0.0062, "coupling_taken_at": "Al_Hf–Sc_Hf(+1)", "Sommerfeld_factor_at_300_K": 9.2}}, "hole_capture": {"reaction": "Al_Hf–Sc_Hf(0) + h⁺ → Al_Hf–Sc_Hf(+1)", "centre": "neutral", "energy_released_eV": {"HSE06": 0.87, "DD-r²SCAN": 1.3, "HISS": 1.45, "r²SCAN": 0.15}, "barrier_rests_on_an_extended_curve_in": "HSE06, DD-r²SCAN and r²SCAN", "barrier_on_the_curves_eV": {"HSE06": 0.05, "DD-r²SCAN": 0.01, "HISS": 0.01}, "Marcus's_barrier_eV": {"HSE06": 0.05, "DD-r²SCAN": 0.01, "HISS": 0.01, "r²SCAN": 0.2}, "absorbed_light_that_frees_the_carrier_eV": {"HSE06": 2.36, "DD-r²SCAN": 2.85, "HISS": 3.09, "r²SCAN": 1.43}, "direct_multiphonon_cross_section_at_300_K_cm²": {"HSE06": 3.4e-15, "DD-r²SCAN": 1.6e-14, "HISS": 1.6e-14, "r²SCAN": 1.7e-17}, "its_range_among_the_hybrids_in_decades": 0.7, "in_HSE06": {"coupling_eV_per_u½Å": 0.025, "coupling_taken_at": "Al_Hf–Sc_Hf(+1)", "Sommerfeld_factor_at_300_K": 1.0, "coefficient_at_300_K_cm³_per_s": 2.5e-08, "cross_section_cm²": {"150 K": 3.2e-15, "450 K": 3.5e-15}, "its_activation_energy_near_300_K_eV": 0.0}}, "agreement_between_methods": {"the_level_lies": {"in the gap's lower half": "HSE06, DD-r²SCAN, HISS and r²SCAN"}, "the_lower_barrier_on_the_curves_is": {"the hole's": "HSE06, DD-r²SCAN, HISS and r²SCAN"}, "the_electron's_capture_is": {"inverted": "HSE06, DD-r²SCAN, HISS and r²SCAN"}, "the_hole's_capture_is": {"not inverted": "HSE06, DD-r²SCAN, HISS and r²SCAN"}, "range_of_λ_among_the_hybrids_as_percent_of_its_mean": 15}, "atoms_in_HSE06": {"orbital_that_takes_the_carrier": "By Löwdin's projections at x = 0.5 and one k-point, which can make like atoms differ, it has 72% on O4 (mostly p) and 6% on O2 (mostly p), and 3% on the half of the atoms that is furthest from the defect.", "bonds_and_near_distances_that_change_most_Å_from_+1_to_0": ["O4–Hf2 2.586 → 2.265", "O5–Al1 1.939 → 2.252", "Zr1–O4 2.389 → 2.154", "Zr1–O13 2.195 → 2.332", "Hf1–O3 2.401 → 2.494", "O14–Hf2 2.045 → 2.130"], "columns": "atom | place at x = 0, in Å from the defect's middle | move to x = 1, in Å | moments at x = 0 and 1, in μB | Bader charges likewise", "nearest_atoms": ["Al1 | -1.28 1.56 0.05 | -0.15 -0.21 -0.11 | 0.01 0.00 | 2.58 2.58", "Sc1 | 1.28 -1.56 -0.05 | 0.00 -0.01 0.00 | 0.00 0.00 | 2.15 2.15", "O1 | -2.65 2.36 0.97 | -0.02 -0.04 -0.04 | 0.00 0.00 | -1.49 -1.50", "O2 | -0.74 0.31 1.32 | -0.01 0.03 0.05 | 0.05 0.00 | -1.46 -1.48", "O3 | -0.34 2.39 -1.38 | -0.07 -0.10 0.00 | 0.00 0.00 | -1.50 -1.50", "O4 | -1.99 0.04 -0.90 | -0.13 -0.18 -0.03 | 0.82 0.00 | -0.91 -1.51", "O5 | -0.09 2.72 1.06 | 0.02 0.03 0.02 | 0.00 0.00 | -1.46 -1.41", "O6 | -0.11 -2.41 1.11 | 0.01 0.00 0.00 | 0.00 0.00 | -1.37 -1.37", "O7 | 1.38 0.19 -1.06 | 0.00 -0.02 -0.01 | 0.00 0.00 | -0.71 -0.71", "O8 | 2.57 -2.75 1.07 | 0.01 0.00 0.00 | 0.00 0.00 | -1.38 -1.38", "O9 | 2.39 -2.69 -1.52 | 0.01 -0.01 0.00 | 0.00 0.00 | -1.39 -1.40", "O10 | 1.86 -0.37 1.65 | 0.00 0.00 -0.01 | 0.00 0.00 | -1.35 -1.36", "O11 | -0.33 -2.28 -1.45 | 0.03 -0.05 -0.01 | 0.01 0.00 | -1.38 -1.39", "O12 | 2.80 -0.12 -1.03 | 0.00 -0.01 -0.01 | 0.00 0.00 | -0.78 -0.78", "Hf1 | 1.29 3.70 -0.21 | -0.02 -0.01 0.02 | 0.00 0.00 | 2.78 2.77", "Zr1 | -1.60 -1.34 -2.82 | -0.04 0.07 0.11 | 0.00 0.00 | 2.73 2.74", "Hf2 | -4.04 -1.34 -0.15 | 0.12 0.06 -0.04 | 0.00 0.00 | 2.77 2.78", "O13 | -0.06 -2.33 -4.03 | 0.01 -0.01 0.00 | 0.00 0.00 | -1.38 -1.39", "O14 | -5.34 -2.35 1.06 | 0.03 0.03 -0.02 | 0.00 0.00 | -1.37 -1.38"]}, "curves_in_HSE06": {"columns": "x | Q in u½Å | the cell's energy in eV above its own minimum, of Al_Hf–Sc_Hf(+1) | of Al_Hf–Sc_Hf(0). Brackets mark a point that the curve leaves out, as one charge's electrons are changing their state there or before it, and a dash one that wasn't obtained.", "points": ["-1.27 | -4.21 | 2.654 | 6.447", "-0.98 | -3.25 | 1.440 | 4.717", "-0.68 | -2.23 | 0.628 | 3.308", "-0.35 | -1.16 | 0.156 | 2.149", "0.00 | 0.00 | 0.000 | 1.207", "0.25 | 0.83 | 0.073 | 0.698", "0.50 | 1.65 | 0.283 | 0.322", "0.75 | 2.48 | 0.605 | 0.084", "1.00 | 3.31 | (0.924) | 0.000", "1.33 | 4.39 | (1.091) | 0.162", "1.62 | 5.36 | – | 0.627", "1.90 | 6.29 | – | 1.430", "2.18 | 7.21 | – | 2.636"]}, "host_crystal": {"primitive_cell_Å": ["0.0000 5.0511 0.0000", "-0.0077 0.0000 5.0781", "5.2654 0.0000 -0.0080"], "supercell_matrix": [[-2, 1, -1], [1, -2, -1], [-1, -2, 1]], "nearest_image_Å": 12.5, "means_over_directions_in_r²SCAN": {"optical_permittivity": 4.88, "static_permittivity": 23.6, "mean_longitudinal_optical_phonon_meV": 83}, "masses_of_one_band_and_valley_in_HSE06": {"electron": {"density_of_states": 1.8, "harmonic_mean": 1.8}, "hole": {"density_of_states": 2.5, "harmonic_mean": 1.7}}}, "notes_on_the_results": {"notes_with_values_in_HSE06_unless_they_name_another_method": ["The search for starts, in HSE06 or r²SCAN, met a state well under its own lowest Al_Hf–Sc_Hf(+1), at this charge or another, in which the host had rearranged further or another defect had formed. That state wasn't taken as a start.", "This Al_Hf–Sc_Hf(0) lies 0.23 eV above the lowest that was found at that charge, and so is metastable. The level between the two charges' lowest states is at 0.64 eV from the valence band's edge."]}, "run_times": ["HSE06 relaxation and search for lower electronic states in our DFT code, 4 runs (144 atoms): 30 to 75 s each on one H100.", "HSE06 in our DFT code: both charges' relaxations, the points of both curves, and the searches for lower electronic states (144 atoms): 223 s on one H100.", "HSE06 relaxation of the perfect supercell, and band edges in the primitive cell, in our DFT code (144 atoms): 24 s on one H200.", "HSE06 electron–phonon couplings with the band edges in our DFT code (144 atoms): 111 s on one H100.", "DD-r²SCAN in our DFT code: both charges' relaxations, the points of both curves, and the searches for lower electronic states (144 atoms): 278 s on one H100.", "DD-r²SCAN relaxation of the perfect supercell, and band edges in the primitive cell, in our DFT code (144 atoms): 24 s on one H200.", "HISS in our DFT code: both charges' relaxations, the points of both curves, and the searches for lower electronic states (144 atoms): 339 s on one H100.", "HISS relaxation of the perfect supercell, and band edges in the primitive cell, in our DFT code (144 atoms): 34 s on one H200.", "r²SCAN in our DFT code: both charges' relaxations, the points of both curves, and the searches for lower electronic states (144 atoms): 1,253 s on 32 vCPUs (AMD EPYC 9755).", "r²SCAN relaxation of the perfect supercell, and band edges in the primitive cell, in our DFT code (144 atoms): 17 s on 32 vCPUs (AMD EPYC)."]}